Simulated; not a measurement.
{"material": "amorphous SiO₂/largely crystalline HfO₂ with an oxide layer of 50% Dy and 50% Po", "family": "dipole layers between amorphous silica and largely crystalline hafnia", "design": {"dopant": "Dy", "codopant": "Po", "share": 50}, "added_cations_1e14_per_cm2": {"Dy": 3.63, "Po": 3.63}, "method": "Learned potentials made this structure. NEP89 quenched the two films, and PET-MAD relaxed them, and then, with every mass set to 25 u, melted the middle of the stack at 5000 K, held it at 3200 K for 4.5 ps, cooled it to 1400 K in 9 ps and then to 100 K, and relaxed it. r²SCAN in our DFT code at 500 eV (PAW, Γ point, dipole correction) then relaxed it for up to 12 steps, towards 0.12 eV/Å. Atoms tagged 0 stayed where the potentials put them, and those tagged 2 moved as one body. The undoped stacks' and crystalline oxides' values were calculated beforehand in our DFT code, with the same PAW files. A threshold shift is the vacuum step of a blank, which is the same stack with a layer of HfO₂, less this stack's. The learned potential is poor for open 4f shells, so it melted Y in place of Dy, and only the DFT relaxation tells the two apart. There Dy is trivalent, with its 4f electrons held in the core, so their levels are left out of the gap.", "check_against_measurements": "This method missed its check: for six elements, differences between mean shifts were 0.32 V off, where 0.25 was allowed and predicting no change gives 0.44. That supports a large change's direction, and not its size. The other quantities are unchecked. Measured with Dy alone, in other stacks: about −0.25 V from a 1 nm cap, of which an unknown share reached the interface (Van Elshocht et al., Journal of Vacuum Science and Technology B 27, 209, 2009). No measured shift was compared for Po.", "limits": "There is no silicon channel, gate metal or fixed charge, and the layer was put at the interface by hand. The potentials have no explicit long-range electrostatics. PET-MAD's energies favour large dipoles more than r²SCAN's do, so it probably exaggerates differences between layers. The slab's free faces can set its gap. The melt's height is fixed by an assumed volume for each oxide, which the added thickness mostly repeats.", "note": "This is one small glass. Its step scatters from glass to glass by 0.6 to 1.2 V, depending on the layer, so only the mean of many is a prediction. A state's shares are as our DFT code divides it among the atoms, and another division would give other shares.", "caution": "Some of these results are doubtful; see the notes after them.", "zero_of_the_shifts": "The blank only adds HfO₂ to HfO₂, which should shift nothing, yet its vacuum step lies 0.26 ± 0.05 V from that of the stack with no layer, for an unknown cause. So the zero of these shifts is unsure by about that much, and those from the blank were mostly more negative than the measured ones.", "threshold_shift_of_all_cells_V": {"mean": -0.681, "standard_error": 0.073, "cells": 126, "mean_from_the_stack_with_no_layer": -0.402}, "r2SCAN": {"vacuum_step_hafnia_less_silica_eV": -1.049, "slab_gap_eV": 3.588, "highest_filled_state_shares": {"O": 0.95, "Si": 0.0, "Hf": 0.04, "Po": 0.0, "Dy": 0.01}, "lowest_empty_state_shares": {"O": 0.47, "Si": 0.0, "Hf": 0.13, "Po": 0.4, "Dy": 0.01}, "threshold_shift_V": -0.218, "largest_force_left_eV_per_angstrom": 0.116, "dopants": {"Dy": {"effective_coordination_number": 5.63, "oxygen_bond_angstrom": 2.288, "share_of_its_oxygens_on_Si": 0.47, "share_of_its_oxygens_on_Hf": 0.47}, "Po": {"effective_coordination_number": 3.89, "oxygen_bond_angstrom": 2.124, "share_of_its_oxygens_on_Si": 0.31, "share_of_its_oxygens_on_Hf": 0.56}}, "Si_O_Si_bridges": 42, "oxygens_on_one_Si": 12, "O_O_bonds": 0}, "structure_from_the_learned_potentials": {"cell_angstrom": [10.5, 10.5, 29.0], "elements": "O O Si O O O O O O Si Si O Si Si Si O O O Si O O O Si O O O Si Si O O Si O O O Si O Si O O Si O O O O O Si O Si O Si Si O O Si Si Si O O O O O Si O O O O Si Si O O O O Hf O O Hf Hf O O Hf O O O Hf O O O O O O O O O Hf O O O Hf Hf O O Hf O Hf O O Hf O Hf O Hf O O O Hf O Hf Hf O O O O O Hf Hf O Hf Hf Hf Hf O O O O O O Hf O O O O Hf O O Po O Po O O O O Dy Po O O O Dy Dy O Dy O O O Po O O", "tags": "0111101110000010111110111110000101101110001000100110001101101110110101012112212111112221121122221122211112222121211112222211211211111122112222221111111111111111111111", "positions_angstrom": [[4.499, 5.243, 7.972], [2.074, 2.666, 9.502], [6.346, 4.91, 10.896], [6.788, 7.291, 13.177], [7.9, 5.349, 11.016], [5.368, 9.921, 7.802], [6.259, 3.476, 10.139], [8.862, 0.14, 10.097], [10.254, 6.078, 10.849], [0.792, 3.009, 8.622], [7.914, 2.068, 6.348], [8.447, 5.785, 8.481], [2.76, 0.124, 5.608], [0.438, 2.083, 5.838], [8.827, 6.28, 10.03], [2.792, 8.955, 5.194], [10.026, 4.384, 12.994], [8.49, 7.877, 10.033], [10.467, 5.849, 12.504], [7.723, 5.634, 14.995], [9.986, 9.072, 11.813], [0.823, 3.657, 5.453], [3.429, 8.454, 10.718], [6.093, 0.94, 9.816], [7.269, 9.405, 11.804], [9.24, 2.01, 12.015], [0.887, 9.894, 11.92], [3.788, 9.513, 7.995], [1.086, 4.467, 7.904], [6.609, 2.054, 5.343], [2.963, 7.455, 6.025], [3.237, 7.044, 9.921], [4.731, 3.863, 5.718], [5.898, 4.683, 12.426], [4.134, 5.758, 9.493], [4.02, 1.155, 5.189], [2.872, 3.14, 10.8], [2.898, 7.726, 14.618], [4.778, 8.364, 11.611], [8.201, 5.135, 7.024], [9.337, 1.757, 5.595], [6.716, 5.608, 6.455], [0.745, 0.705, 10.957], [8.079, 3.522, 7.052], [2.84, 0.066, 7.227], [6.01, 0.874, 8.217], [5.615, 6.077, 10.088], [5.057, 2.26, 5.875], [9.622, 5.495, 6.254], [9.77, 1.412, 10.626], [5.742, 2.1, 10.878], [3.342, 8.028, 7.502], [1.396, 0.926, 5.147], [5.08, 5.308, 6.443], [2.524, 6.17, 14.293], [8.058, 7.008, 14.173], [7.493, 1.018, 7.539], [4.024, 5.426, 14.18], [4.122, 2.125, 11.018], [1.676, 6.366, 6.042], [3.5, 4.576, 10.38], [6.061, 8.627, 12.579], [9.993, 2.645, 9.555], [4.261, 6.503, 5.644], [3.53, 9.597, 9.58], [8.293, 8.176, 15.267], [0.707, 5.04, 6.391], [8.623, 9.244, 10.923], [0.707, 1.94, 7.42], [2.095, 3.188, 12.2], [5.08, 1.998, 7.488], [6.299, 2.041, 12.385], [9.046, 4.658, 22.314], [5.571, 10.006, 20.271], [5.492, 9.417, 13.862], [3.795, 2.071, 23.419], [7.295, 2.072, 23.421], [2.097, 4.886, 20.156], [5.544, 6.02, 23.794], [4.122, 9.269, 15.32], [3.109, 7.707, 19.0], [8.009, 1.143, 17.576], [0.667, 7.626, 16.956], [7.382, 6.47, 19.773], [0.291, 8.794, 22.038], [9.047, 3.216, 23.843], [3.794, 8.794, 22.035], [3.843, 5.253, 17.641], [8.863, 4.759, 20.123], [3.799, 6.072, 21.835], [0.685, 4.996, 17.97], [0.943, 2.703, 15.693], [7.289, 8.792, 22.036], [9.039, 9.906, 22.321], [7.293, 6.074, 21.835], [9.04, 0.772, 23.793], [9.186, 7.129, 18.794], [0.136, 0.819, 19.715], [5.542, 9.91, 22.324], [7.299, 3.544, 22.027], [2.044, 3.213, 23.837], [9.628, 2.037, 16.556], [6.174, 3.454, 17.32], [2.188, 3.866, 16.791], [8.879, 2.155, 19.831], [0.295, 6.074, 21.834], [5.547, 4.66, 22.312], [5.543, 0.775, 23.8], [0.291, 7.317, 23.424], [9.07, 10.016, 20.237], [3.793, 7.318, 23.424], [5.353, 0.421, 15.978], [9.039, 8.462, 23.848], [5.962, 1.939, 19.283], [4.87, 1.948, 17.197], [5.022, 8.21, 16.686], [3.832, 5.866, 19.496], [0.293, 2.07, 23.418], [2.042, 6.018, 23.79], [3.797, 3.542, 22.025], [2.043, 0.771, 23.791], [0.291, 0.823, 21.834], [7.276, 5.715, 17.898], [7.347, 0.405, 19.549], [7.289, 7.318, 23.425], [0.366, 9.931, 18.242], [3.315, 1.305, 19.84], [2.042, 9.905, 22.319], [4.888, 8.897, 18.637], [0.308, 3.829, 19.578], [3.807, 3.064, 15.759], [5.549, 7.228, 19.642], [1.607, 2.295, 20.268], [4.0, 0.21, 18.271], [3.8, 0.823, 21.836], [2.042, 8.461, 23.846], [7.34, 3.464, 18.983], [9.761, 0.061, 15.831], [7.29, 0.824, 21.837], [0.295, 3.543, 22.023], [5.54, 8.465, 23.853], [2.046, 4.657, 22.312], [9.043, 6.02, 23.792], [5.545, 3.218, 23.838], [0.642, 9.188, 15.231], [3.276, 2.664, 18.262], [4.554, 3.42, 13.6], [9.436, 6.853, 13.307], [8.9, 3.807, 17.51], [2.015, 10.26, 20.209], [1.509, 6.178, 12.982], [7.906, 3.518, 13.258], [9.328, 5.85, 17.035], [0.995, 0.021, 13.428], [2.137, 8.91, 11.603], [6.16, 3.555, 14.749], [0.475, 2.412, 13.482], [5.671, 5.231, 16.207], [0.422, 2.273, 18.206], [7.402, 9.947, 16.203], [6.9, 9.363, 18.242], [1.809, 5.327, 15.464], [5.92, 4.767, 20.043], [0.817, 8.104, 18.913], [2.325, 10.088, 15.846], [8.963, 2.459, 14.763]]}, "structure_after_r2SCAN": {"cell_angstrom": [10.5, 10.5, 29.0], "elements": "O O Si O O O O O O Si Si O Si Si Si O O O Si O O O Si O O O Si Si O O Si O O O Si O Si O O Si O O O O O Si O Si O Si Si O O Si Si Si O O O O O Si O O O O Si Si O O O O Hf O O Hf Hf O O Hf O O O Hf O O O O O O O O O Hf O O O Hf Hf O O Hf O Hf O O Hf O Hf O Hf O O O Hf O Hf Hf O O O O O Hf Hf O Hf Hf Hf Hf O O O O O O Hf O O O O Hf O O Po O Po O O O O Dy Po O O O Dy Dy O Dy O O O Po O O", "tags": "0111101110000010111110111110000101101110001000100110001101101110110101012112212111112221121122221122211112222121211112222211211211111122112222221111111111111111111111", "positions_angstrom": [[4.499, 5.243, 7.972], [2.085, 2.679, 9.491], [6.395, 4.923, 10.84], [6.912, 7.25, 13.012], [7.946, 5.366, 10.996], [5.368, 9.921, 7.802], [6.331, 3.484, 10.081], [8.884, 0.146, 10.015], [10.308, 6.083, 10.758], [0.792, 3.009, 8.622], [7.914, 2.068, 6.348], [8.447, 5.785, 8.481], [2.76, 0.124, 5.608], [0.438, 2.083, 5.838], [8.862, 6.293, 9.994], [2.792, 8.955, 5.194], [10.081, 4.371, 12.871], [8.524, 7.887, 9.986], [10.543, 5.829, 12.396], [7.809, 5.555, 14.825], [9.999, 9.104, 11.765], [0.823, 3.657, 5.453], [3.451, 8.464, 10.714], [6.121, 0.929, 9.808], [7.287, 9.43, 11.716], [9.263, 1.979, 11.972], [0.906, 9.92, 11.862], [3.788, 9.513, 7.995], [1.086, 4.467, 7.904], [6.609, 2.054, 5.343], [2.963, 7.455, 6.025], [3.265, 7.054, 9.926], [4.731, 3.863, 5.718], [5.913, 4.676, 12.345], [4.16, 5.773, 9.485], [4.02, 1.155, 5.189], [2.91, 3.151, 10.77], [2.944, 7.693, 14.445], [4.803, 8.378, 11.608], [8.201, 5.135, 7.024], [9.337, 1.757, 5.595], [6.716, 5.608, 6.455], [0.767, 0.705, 10.868], [8.079, 3.522, 7.052], [2.84, 0.066, 7.227], [6.01, 0.874, 8.217], [5.656, 6.094, 10.042], [5.057, 2.26, 5.875], [9.622, 5.495, 6.254], [9.783, 1.405, 10.574], [5.798, 2.119, 10.834], [3.342, 8.028, 7.502], [1.396, 0.926, 5.147], [5.08, 5.308, 6.443], [2.583, 6.135, 14.142], [8.141, 6.956, 14.054], [7.493, 1.018, 7.539], [4.067, 5.382, 14.06], [4.178, 2.157, 10.967], [1.676, 6.366, 6.042], [3.534, 4.594, 10.378], [6.138, 8.599, 12.512], [9.989, 2.668, 9.541], [4.261, 6.503, 5.644], [3.542, 9.608, 9.581], [8.33, 8.084, 15.194], [0.707, 5.04, 6.391], [8.65, 9.262, 10.853], [0.707, 1.94, 7.42], [2.169, 3.165, 12.189], [5.08, 1.998, 7.488], [6.344, 2.048, 12.336], [9.016, 4.585, 22.146], [5.548, 9.928, 20.106], [5.641, 9.324, 13.863], [3.764, 1.998, 23.251], [7.264, 1.999, 23.253], [2.084, 4.832, 19.982], [5.513, 5.947, 23.626], [4.105, 9.224, 15.194], [3.066, 7.637, 18.842], [7.922, 1.077, 17.388], [0.652, 7.607, 16.774], [7.367, 6.42, 19.608], [0.26, 8.722, 21.87], [9.017, 3.143, 23.675], [3.764, 8.721, 21.866], [3.847, 5.217, 17.485], [8.83, 4.682, 19.948], [3.768, 5.999, 21.667], [0.663, 4.917, 17.799], [0.938, 2.652, 15.616], [7.258, 8.72, 21.868], [9.009, 9.834, 22.153], [7.262, 6.001, 21.667], [9.01, 0.699, 23.625], [9.185, 7.041, 18.664], [0.097, 0.745, 19.563], [5.512, 9.837, 22.156], [7.269, 3.471, 21.859], [2.013, 3.14, 23.669], [9.583, 1.977, 16.441], [6.13, 3.422, 17.207], [2.206, 3.845, 16.636], [8.763, 2.029, 19.661], [0.264, 6.001, 21.666], [5.517, 4.587, 22.144], [5.513, 0.702, 23.632], [0.261, 7.244, 23.256], [9.036, 9.923, 20.063], [3.763, 7.245, 23.256], [5.304, 0.39, 15.84], [9.008, 8.389, 23.68], [5.904, 1.863, 19.135], [4.852, 1.897, 17.076], [4.976, 8.156, 16.544], [3.838, 5.799, 19.348], [0.262, 1.998, 23.249], [2.012, 5.945, 23.622], [3.766, 3.469, 21.857], [2.012, 0.698, 23.622], [0.26, 0.75, 21.666], [7.243, 5.724, 17.706], [7.318, 0.328, 19.377], [7.259, 7.245, 23.257], [0.363, 9.874, 18.091], [3.283, 1.243, 19.685], [2.012, 9.832, 22.15], [4.857, 8.835, 18.498], [0.32, 3.787, 19.437], [3.817, 3.029, 15.612], [5.518, 7.162, 19.493], [1.578, 2.231, 20.127], [3.964, 0.146, 18.124], [3.77, 0.75, 21.668], [2.012, 8.388, 23.678], [7.302, 3.384, 18.856], [9.711, 0.007, 15.691], [7.26, 0.751, 21.669], [0.264, 3.47, 21.855], [5.509, 8.392, 23.684], [2.016, 4.584, 22.144], [9.013, 5.947, 23.624], [5.515, 3.145, 23.67], [0.616, 9.167, 15.126], [3.24, 2.619, 18.109], [4.601, 3.387, 13.509], [9.558, 6.851, 13.238], [8.842, 3.76, 17.37], [1.987, 10.186, 20.042], [1.6, 6.137, 12.812], [7.939, 3.535, 13.169], [9.289, 5.775, 16.919], [1.008, 0.055, 13.36], [2.158, 8.926, 11.59], [6.19, 3.53, 14.649], [0.498, 2.405, 13.422], [5.686, 5.186, 16.076], [0.338, 2.209, 18.103], [7.34, 9.873, 16.024], [6.864, 9.272, 18.067], [1.829, 5.3, 15.298], [5.888, 4.708, 19.873], [0.826, 8.045, 18.729], [2.307, 10.021, 15.757], [8.998, 2.482, 14.658]]}, "notes_on_the_results": {"known_limit": "Where our DFT code holds a lanthanide's 4f shell in the core, it uses pslibrary's PAW files with an added f projector. That projector was set by agreement with VASP, so a repeat in VASP isn't wholly independent. "}, "run_times": ["melt and quench of 2 cells with the learned potential PET-MAD, 64 runs (166 atoms): 2,064 to 7,037 s each on 4 vCPUs (AMD EPYC, Intel Xeon).", "r²SCAN relaxation in our DFT code, 128 runs (166 atoms): 518 to 2,985 s each on 16 vCPUs (AMD EPYC, Intel Xeon).", "HSE06 single point in our DFT code, 4 runs (166 atoms): 875 to 1,582 s each on 16 vCPUs (AMD EPYC, Intel Xeon)."]}